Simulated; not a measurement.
{"formula": "SrNiRu2O8", "space_group": "C2/m", "property": "magnetic ground state among collinear orders", "method": {"name": "r²SCAN+U (U = 2.4 eV on Ni)", "program": "dft", "known_error": "On oxides and halides with a U in our tests, it told rightly whether a magnet has a net moment or is an antiferromagnet in 158 of 184, missed measured ordered moments by 0.3 μB on average, and gave an order to 10 of 11 that really have none. Its competing phases and elements may have used one too. Put on one zero, their energies agreed within 0.13 meV per atom in nine of ten, but about one magnetic run in fifty ended in another state."}, "notes": ["The moments are spins alone, and a site's is that within a sphere whose radius is about 0.4 of its atom's shortest bond. That holds only a third to three quarters of a 4d or 5d ion's spin.", "A label such as O1 counts that element's sites, in the structure's order."], "caution": "Some of these results are doubtful; see the notes after them.", "values": {"magnetic_order": "antiferromagnetic", "kind_of_order_is_decided_in_this_method": true, "net_moment_μB_per_formula_unit": 0.0, "site_moments_μB": {"Ni": [1.58, -1.58], "Ru": [0.74, -0.74], "O1": [0.2, -0.2], "O2": [0.21, -0.21], "O3": [0.1, -0.1]}, "list_of_orders": [{"order": "the ground state's order (spins opposed in all of the Ni–Ru pairs at 3.46 Å, none of the Ru–Ru pairs at 3.86 Å, none at 4.64 Å and all at 4.67 Å)", "energy_meV_per_magnetic_atom": -65}, {"order": "Ni opposed to Ru (spins opposed in all of the Ni–Ru pairs at 3.46 Å, none of the Ru–Ru pairs at 3.86 Å, none at 4.64 Å and none at 4.67 Å)", "energy_meV_per_magnetic_atom": -62}, {"order": "spins opposed in 2/3 of the Ni–Ru pairs at 3.46 Å, all of the Ru–Ru pairs at 3.86 Å, half at 4.64 Å and none at 4.67 Å", "energy_meV_per_magnetic_atom": -51}, {"order": "parallel spins", "energy_meV_per_magnetic_atom": 0}]}, "structure": {"cell": {"a": 8.348, "b": 5.755, "c": 7.321, "beta": 94.07}, "sites": [["Sr", "2a", 0, 0, 0], ["Ni", "2c", 0, 0, 0.5], ["Ru", "4i", 0.3792, 0, 0.7126], ["O", "4i", 0.2374, 0, 0.5249], ["O", "4i", 0.2962, 0, 0.9275], ["O", "8j", 0.0051, 0.2391, 0.2926]], "relaxed_in": "r²SCAN+U (U = 2.4 eV on Ni)", "starting_structure": "a calculated one from the Alexandria database"}, "ground_state": {"method": "r²SCAN+U", "program": "dft", "energy_above_hull_meV_per_atom": 102}, "notes_on_the_results": {"notes": ["By their coarse meshes of k-points, the list's energies can be several meV off.", "Spins are opposed in all of the Ni–Ru pairs at 3.43 Å and in all at 3.46 Å. The spins form alternating (001) layers, 1.6 to 4.2 Å apart.", "This is the lowest state found from 14 collinear starts. The list's distances and energies, per Ni or Ru atom, are from rougher runs with fewer k-points, on the structure relaxed from parallel spins. With the two compared states relaxed and with the full k-points, this state lies 74 meV per Ni or Ru atom below parallel spins. The list leaves out further states, from −50 up.", "The crystal has moments on Ru, which has no U, and in our tests on such compounds the gap in r²SCAN+U was typically a third of HSE06's.", "The ground state leaves out spin–orbit coupling, which is strong on Ru, and can change or remove the moments, and with them the order and any gap."]}}